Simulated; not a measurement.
{"formula": "C32H22Cd2N6O14", "space_group": "P-1", "property": "spin–orbit splittings at the band edges", "method": {"name": "r²SCAN with spin–orbit coupling", "program": "dft", "known_error": "In our tests on 11 semiconductors with no atom heavier than tellurium, r²SCAN's split-off energies were typically 5% under the measured ones (in Carrier and Wei, arXiv:cond-mat/0403409), while its gaps are usually too narrow, and its spin splittings have had only one test against measurement (Sakano et al., arXiv:1205.3005)."}, "notes": ["The bands, and so the gap, were made self-consistent with spin–orbit coupling, with no atom moved.", "The crystal has an inversion, which with time reversal keeps every level twofold, so no band's spins are split.", "Coordinates of k are in the reciprocal axes of the conventional cell.", "The remaining notes are on the crystal's structure and ground state.", "The gap in r²SCAN+rVV10 is typically 20 to 30% too narrow, by our tests."], "structure": {"cell": {"a": 8.391, "b": 10.138, "c": 10.331, "alpha": 108.31, "beta": 95.06, "gamma": 102.06}, "sites": [["Cd", "2i", 0.0283, 0.0919, 0.3726], ["C", "2i", 0.0467, 0.8085, 0.2785], ["C", "2i", 0.0663, 0.5623, 0.2795], ["C", "2i", 0.0849, 0.317, 0.2814], ["C", "2i", 0.0932, 0.6692, 0.2198], ["C", "2i", 0.1142, 0.4352, 0.2213], ["C", "2i", 0.1699, 0.6501, 0.1033], ["C", "2i", 0.1945, 0.4173, 0.1073], ["C", "2i", 0.2224, 0.526, 0.0513], ["C", "2i", 0.328, 0.0561, 0.8219], ["C", "2i", 0.3316, 0.8751, 0.6219], ["C", "2i", 0.3796, 0.5698, 0.5663], ["C", "2i", 0.4267, 0.4456, 0.5993], ["C", "2i", 0.4197, 0.2117, 0.4347], ["C", "2i", 0.4221, 0.02, 0.2092], ["C", "2i", 0.4918, 0.0689, 0.8709], ["C", "2i", 0.4952, 0.8801, 0.6637], ["O", "2i", 0.0243, 0.849, 0.4027], ["O", "2i", 0.0136, 0.3324, 0.3855], ["O", "2i", 0.0387, 0.8821, 0.2015], ["O", "2i", 0.1355, 0.2072, 0.2242], ["O", "2i", 0.2977, 0.153, 0.475], ["O", "2i", 0.3344, 0.6056, 0.8848], ["O", "2i", 0.3554, 0.3976, 0.8887], ["N", "2i", 0.2502, 0.9611, 0.6992], ["N", "2i", 0.31, 0.5084, 0.9333], ["N", "2i", 0.4856, 0.3539, 0.4839], ["H", "2i", 0.0087, 0.5771, 0.3715], ["H", "2i", 0.1871, 0.7315, 0.0554], ["H", "2i", 0.2336, 0.3199, 0.0644], ["H", "2i", 0.2549, 0.1221, 0.8808], ["H", "2i", 0.2625, 0.8, 0.5234], ["H", "2i", 0.2679, 0.5301, 0.4885], ["H", "2i", 0.3209, 0.3808, 0.6235], ["H", "2i", 0.2941, 0.0136, 0.1746], ["H", "2i", 0.3531, 0.6417, 0.66], ["H", "2i", 0.4503, 0.8526, 0.029], ["H", "2i", 0.4748, 0.5127, 0.3108]], "relaxed_in": "r²SCAN+rVV10", "starting_structure": "a measured one from the Crystallography Open Database"}, "values": {"r²SCAN_gap_without_the_coupling_eV": 2.32, "r²SCAN_gap_with_the_coupling_eV": 2.32, "valence_top_at": "zone-boundary point k = (0, 0, 0.5)", "conduction_bottom_at": "zone-boundary point k = (0.5, −0.5, 0.5)", "valence_spin_splitting_meV": 0, "valence_spin_splitting_coefficient_α_eV_Å": 0, "conduction_spin_splitting_meV": 0, "conduction_spin_splitting_coefficient_α_eV_Å": 0}, "ground_state": {"method": "r²SCAN+rVV10", "program": "dft", "energy_above_hull_meV_per_atom": 298, "magnetic_order": "none"}, "notes_on_the_results": {"notes": ["Without the coupling, neither edge is a threefold level that lies clear of the other bands, so no split-off energy is given.", "The remaining notes are on the crystal's structure and ground state.", "Its volume ends 5% smaller than in the measured structure from which it began. The calculation leaves out thermal and zero-point expansion."]}, "run_times": {"this_property": ["r²SCAN single point, 2 runs (76 atoms): 13 s (18 k-points) and 25 s (60 k-points) on 16 vCPUs (AMD EPYC).", "r²SCAN single point with band energies, 3 runs (76 atoms, 18 k-points): from 17 s (bands at 15 k-points) to 46 s (bands at 89 k-points) on 16 vCPUs (AMD EPYC), summing to 1.7 min.", "r²SCAN+SOC single point with band energies (76 atoms, 18 k-points, with a search for the band edges over many further k-points): 60 s on 16 vCPUs (AMD EPYC).", "Together these used 53 vCPU-minutes."]}}